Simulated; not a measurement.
{"subject": "InGaZnO₄ with Si on 11.1% of the Ga sites (1.4×10²¹ cm⁻³)", "series": ["Dopants on 11.1% of the Ga sites of InGaZnO₄ (1.4×10²¹ cm⁻³)", "Si on Ga in InGaZnO₄"], "host": {"name": "InGaZnO₄", "space_group": "R3m", "conventional_vectors_ang": {"a": [-1.655, 2.867, 0.0], "b": [3.311, 0.0, 0.0], "c": [0.0, 0.0, -25.765]}, "about": "Its lattice was relaxed beforehand in our DFT code, with r²SCAN. It's a crystal with its Ga and Zn in separate layers. Real IGZO has those mixed, and in transistors is mostly amorphous.", "conduction_edge_at": "Γ", "valence_edge_at": "0.33 of the way from Γ to Z"}, "cell": {"about": "One neutral dopant in a periodic cell with the undoped lattice, so the dopants form an ordered array, all of them substitutional, with no pairs, clusters or compensating defects. It doesn't show whether so much can be dissolved, or how much of it would be active in a real sample. In particular, one neutral dopant can't form a negative DX centre by taking another's electron.", "formula": "Zn9In9Ga8O36Si", "nearest_dopants_apart_ang": 9.9, "vectors_ang": [[-4.966, 8.601, 0.0], [9.932, 0.0, 0.0], [4.966, -0.956, -8.588]]}, "structure": {"method": "r²SCAN in VASP 6.6.1 (our patched build), on a k-mesh of 3×3×3, through Γ, with our own optimiser. PBEsol first relaxed 6 starts with no symmetry in a cell of 63 atoms: the dopant on its site, with its neighbours moved out or in, with a bond broken in either of two ways, and shaken. r²SCAN then relaxed the lowest few there, each with the symmetry that it nearly had, and the best once more with no symmetry and a bond stretched. A form with less symmetry is taken only if it's lower by about 0.03 eV. In r²SCAN, a dopant whose valence differs from the replaced atom's began with a moment, and unless one is given lost it, or was lower without it. A hybrid's own relaxation, which wasn't run, might trap a carrier that this leaves free.", "site": "Ga site, beside 5 O", "point_group": "m", "dopant's_move_ang": 0.03, "bonds_ang": ["O 1.713", "O 1.713", "O 1.714", "O 1.807", "O 1.835"], "the_replaced_atom's_bonds_ang": ["O 1.911", "O 1.911", "O 1.911", "O 1.954", "O 1.971"], "atoms_near_the_dopant_ang": ["Si 0.000 0.000 0.000", "O -1.483 0.858 -0.021", "O 1.483 0.858 -0.021", "O 0.000 -1.714 -0.023", "O 0.000 -0.002 1.807", "O 0.000 0.000 -1.835", "Zn -1.631 0.945 -2.578", "Zn 1.631 0.945 -2.578", "Zn 0.000 -1.883 -2.584", "Ga 3.294 -0.011 -0.028", "Ga -3.294 -0.011 -0.028", "Ga 1.655 -2.847 -0.023", "Ga -1.655 -2.847 -0.023", "Ga -1.639 2.860 -0.020", "Ga 1.639 2.860 -0.020", "In -1.654 0.955 3.001", "In 1.654 0.955 3.001", "In 0.000 -1.910 3.010", "O 3.287 0.012 1.905", "O -3.287 0.012 1.905", "O 1.631 -2.858 1.912", "O -1.631 -2.858 1.912", "O -1.661 2.846 1.915", "O 1.661 2.846 1.915", "O 0.000 3.828 -0.044", "O 3.314 -1.915 -0.049", "O -3.314 -1.915 -0.049", "O -1.656 2.834 -1.972", "O 1.656 2.834 -1.972", "O 1.626 -2.848 -1.980", "O -1.627 -2.848 -1.980", "O 3.283 0.018 -1.977", "O -3.283 0.018 -1.977"], "notes": ["This cell's shape keeps only a mirror of the crystal's symmetry."]}, "lattice_strain": {"method": "r²SCAN in VASP 6.6.1 (our patched build): the doped cell's stress, less the undoped cell's and corrected for the plane waves' cutoff and the forces left on its atoms, over the host's stiffness. This is the strain that would free the cell, to first order, averaged over the dopant's orientations. It includes the free carriers' own effect. The bands below are at the undoped lattice, and the gap's further change is the undoped host's under this strain, in r²SCAN.", "known_error": "Against measured lattices, for 17 dopants in Si, Ge, diamond, GaAs, GaSb and two oxides, the median error in the strain over the dopants' density was 0.25 Å³, or 9%, with every sign right, which passed our check. In those oxides, Nb's in SrTiO₃ was 1% too large, and Sn's in In₂O₃ 37% too small. It has no layered host.", "mean_linear_strain_percent": -0.072, "by_axis_percent": {"across c": 0.005, "along c": -0.226}, "linear_strain_over_the_dopants'_density_ang3": -0.53, "gap's_further_change_eV": 0.012}, "bands": {"method": "Each method is a self-consistent run in VASP 6.6.1 (our patched build) on the structure above, with a Gaussian smearing of 0.08 eV and no spin–orbit coupling. Our own script unfolds its orbitals by projecting them on the host's Bloch states. A doped cell's band edge is where most of the weight of the host's edge state has gone, so the dopant's own states may lie in the gap beyond it. Where the dopant splits degenerate states, an edge or valley is the mean of those that fold onto one k-point of the cell. Changes are from the same cell with no dopant, and an edge's own shift is against the mean potential at the cores of the host's atoms beyond the dopant's neighbours. A share on an atom is that of the weight within all the atoms' spheres. Carriers count as free where over half of their orbital (or 35%, if that gives a whole number of them) lies on the host's few states nearest the edge, or nearly all on its nearest dozen, and the edge itself holds some. Two filled orbitals that share one such state evenly count as one. The plane waves reach 430 eV, with the PAW files Ga_d_GW, In_d_GW, O_GW, Si_GW and Zn_GW. The undoped host's Fermi surface for that many carriers comes from fine k-meshes of its primitive cell, in the same method, at 0 K, and gives the rigid bands' values. The unfolded band's shift and slope at one pair of k-points then give the values with the dopant, and those with the same carriers in a uniform background in its place. Those points lie away from the array's Bragg planes, on HSE06's surface for the nearest of 0.5, 1, 2 or 3 carriers in the cell. An ordered array also slows an orbital just by mixing in the host's states that it folds nearby, as a random alloy wouldn't. So the slope is divided by that which the same mixture of up to 14 of the nearest would have in the rigid bands. The Fermi level and the edges keep the array's repulsion between those states, except among nearly level ones, whose mean is taken. The optical mass is ne²/ε₀ωp², with ωp unscreened, so a measured plasma edge lies lower by about √ε∞. It has no enhancement by phonons. None of these functionals has the carriers' dynamical screening, which narrows a real doped crystal's gap, and only the hybrid has part of their exchange. The absorption edge is the lowest vertical transition that the carriers don't block, whether or not it's allowed, with no excitons or band tails. The band that holds no carriers is taken to shift as its edge does. The array folds host states near the conduction edge onto each other, and the dopant's self-consistent potential mixes them. The scattering potential is the root-mean-square matrix element between those that first become nearly level, about 1.51 eV from the edge and 0.73 Å⁻¹ apart, times the cell's volume. Where a second band is nearly level at the same wavevector, the mean includes the element with it too, which may be zero by symmetry. In the Born approximation the rate of scattering between them goes as its square. It isn't a mobility, and says nothing of scattering between other states. It's left out where the dopant mixes them strongly with further levels.", "known_error": "The masses missed our check against measured plasma energies: for 10 pairs of host and dopant, HSE06's median error was 32%, and the meta-GGAs' 19 to 34%. In HSE06, Mo in In₂O₃ got no mass, and counts as a miss. P in Ge was within 1%, Sn in In₂O₃ about 10% too light, C in GaAs 45% too heavy, and Nb in SrTiO₃ 65% too light. Two labs' masses for Al in ZnO themselves differ by a factor of 1.8. The rise of the absorption edge, or of the Fermi level over the valence edge, missed our check: for 10 donors in oxides and GaN, HSE06's was always above the measured one, by a median of 0.24 eV, or 82%, and the meta-GGAs' by 0.23 to 0.29 eV. It had the right order in 39 of the 41 pairs of one lab's samples that differ by over 0.05 eV. The gap's narrowing by carriers missed our check: for Si in β-Ga₂O₃ and Zn in GaAs, HSE06 gave only about 12% of that inferred from measurements, and the meta-GGAs about 5%. In our tests on F in ZnO and Al in Si, a cutoff of 620 eV with finer grids moved the meta-GGAs' change of gap, Fermi level and mass by at most 1%. For Al in 54 atoms of Si, a finer k-mesh moved HSE06's by 3%, 1% and under 1%. The array's shape matters. For 147 dopants in two shapes of cell, scaled to one concentration, r²SCAN's change of gap differed by a median of 0.012 eV (28% of it), and for one in ten by over 0.04 eV, or more than its own size. Between two shapes of cell, for 120 donors and acceptors in r²SCAN, the dopant's effect on the Fermi level differed by a median of 0.006 eV (2% of its depth), and for one in ten by over 0.04 eV (9%). Its effect on the mass differed by under 4% of the mass for nine in ten.", "HSE06, a screened hybrid": {"k_mesh": "2×2×2, shifted off Γ", "spin": "It was run without spin.", "outcome": "Each dopant gives 1 free electron to the host's conduction band, or 1.4×10²¹ cm⁻³.", "undoped_gap_eV": 2.995, "gap_change_eV": -0.131, "conduction_edge": {"shift_eV": -0.2, "weight_kept_percent": 99, "on_the_dopant_percent": 1.4}, "valence_edge": {"shift_eV": -0.069, "weight_kept_percent": 96, "on_the_dopant_percent": 0.1}, "free_electrons": {"with_the_dopant": {"fermi_level_above_the_conduction_edge_eV": 1.359, "fermi_level_above_the_valence_edge_eV": 4.223, "absorption_edge's_rise_eV": 1.237, "optical_mass_in_electron_masses": 0.445, "unscreened_plasma_energy_eV": 2.05}, "undoped_in_a_uniform_background": {"gap_change_eV": -0.13, "fermi_level_above_the_conduction_edge_eV": 1.374, "absorption_edge's_rise_eV": 1.253, "optical_mass_in_electron_masses": 0.441, "unscreened_plasma_energy_eV": 2.06}, "undoped_with_rigid_bands": {"fermi_level_above_the_conduction_edge_eV": 1.329, "absorption_edge's_rise_eV": 1.338, "optical_mass_in_electron_masses": 0.453, "optical_mass_by_axis": {"across c": 0.424, "along c": 0.526}, "unscreened_plasma_energy_eV": 2.04, "states_at_the_fermi_level_per_eV_cm3": 2e+21}}, "band_at_the_fermi_surface": {"slope_over_the_undoped_band's": 1.02, "with_only_the_seven_nearest_put_down_to_the_array": 1.02, "with_the_array's_own_slowing": 1.02, "weight_kept_percent": 98, "on_the_dopant_percent": 0.9, "mostly_in_its_shell": "s", "on_the_replaced_atom_when_undoped_percent": 1.8}, "scattering_potential_for_electrons_eV_ang3": 18.0}, "r²SCAN, a meta-GGA": {"k_mesh": "5×5×5, through Γ", "spin": "It was run without spin.", "outcome": "Each dopant gives 1 free electron to the host's conduction band, or 1.4×10²¹ cm⁻³.", "undoped_gap_eV": 1.749, "gap_change_eV": 0.005, "conduction_edge": {"shift_eV": -0.066, "weight_kept_percent": 99, "on_the_dopant_percent": 1.3}, "valence_edge": {"shift_eV": -0.071, "weight_kept_percent": 97, "on_the_dopant_percent": 0.1}, "free_electrons": {"with_the_dopant": {"fermi_level_above_the_conduction_edge_eV": 1.328, "fermi_level_above_the_valence_edge_eV": 3.082, "absorption_edge's_rise_eV": 1.342, "optical_mass_in_electron_masses": 0.468, "unscreened_plasma_energy_eV": 2.0}, "undoped_in_a_uniform_background": {"gap_change_eV": -0.002, "fermi_level_above_the_conduction_edge_eV": 1.344, "absorption_edge's_rise_eV": 1.351, "optical_mass_in_electron_masses": 0.463, "unscreened_plasma_energy_eV": 2.01}, "undoped_with_rigid_bands": {"fermi_level_above_the_conduction_edge_eV": 1.338, "absorption_edge's_rise_eV": 1.346, "optical_mass_in_electron_masses": 0.464, "optical_mass_by_axis": {"across c": 0.444, "along c": 0.512}, "unscreened_plasma_energy_eV": 2.01, "states_at_the_fermi_level_per_eV_cm3": 2.1e+21}}, "band_at_the_fermi_surface": {"slope_over_the_undoped_band's": 0.99, "with_only_the_seven_nearest_put_down_to_the_array": 0.99, "with_the_array's_own_slowing": 0.99, "weight_kept_percent": 98, "on_the_dopant_percent": 0.9, "mostly_in_its_shell": "s", "on_the_replaced_atom_when_undoped_percent": 1.8}, "scattering_potential_for_electrons_eV_ang3": 18.0}, "TASK, a meta-GGA made for band gaps": {"k_mesh": "5×5×5, through Γ", "spin": "It was run without spin.", "outcome": "Each dopant gives 1 free electron to the host's conduction band, or 1.4×10²¹ cm⁻³.", "undoped_gap_eV": 2.672, "gap_change_eV": -0.02, "conduction_edge": {"shift_eV": -0.102, "weight_kept_percent": 99, "on_the_dopant_percent": 1.3}, "valence_edge": {"shift_eV": -0.082, "weight_kept_percent": 97, "on_the_dopant_percent": 0.1}, "free_electrons": {"with_the_dopant": {"fermi_level_above_the_conduction_edge_eV": 1.244, "fermi_level_above_the_valence_edge_eV": 3.895, "absorption_edge's_rise_eV": 1.235, "optical_mass_in_electron_masses": 0.477, "unscreened_plasma_energy_eV": 1.99}, "undoped_in_a_uniform_background": {"gap_change_eV": -0.034, "fermi_level_above_the_conduction_edge_eV": 1.262, "absorption_edge's_rise_eV": 1.239, "optical_mass_in_electron_masses": 0.47, "unscreened_plasma_energy_eV": 2.0}, "undoped_with_rigid_bands": {"fermi_level_above_the_conduction_edge_eV": 1.249, "absorption_edge's_rise_eV": 1.26, "optical_mass_in_electron_masses": 0.474, "optical_mass_by_axis": {"across c": 0.443, "along c": 0.549}, "unscreened_plasma_energy_eV": 1.99, "states_at_the_fermi_level_per_eV_cm3": 2.1e+21}}, "band_at_the_fermi_surface": {"slope_over_the_undoped_band's": 0.99, "with_only_the_seven_nearest_put_down_to_the_array": 0.99, "with_the_array's_own_slowing": 0.99, "weight_kept_percent": 98, "on_the_dopant_percent": 0.9, "mostly_in_its_shell": "s", "on_the_replaced_atom_when_undoped_percent": 2.1}, "scattering_potential_for_electrons_eV_ang3": 21.0}, "LAK, a meta-GGA made for gaps and bonding": {"k_mesh": "5×5×5, through Γ", "spin": "It was run without spin.", "outcome": "Each dopant gives 1 free electron to the host's conduction band, or 1.4×10²¹ cm⁻³.", "undoped_gap_eV": 1.981, "gap_change_eV": 0.015, "conduction_edge": {"shift_eV": -0.058, "weight_kept_percent": 99, "on_the_dopant_percent": 1.3}, "valence_edge": {"shift_eV": -0.073, "weight_kept_percent": 97, "on_the_dopant_percent": 0.1}, "free_electrons": {"with_the_dopant": {"fermi_level_above_the_conduction_edge_eV": 1.298, "fermi_level_above_the_valence_edge_eV": 3.294, "absorption_edge's_rise_eV": 1.321, "optical_mass_in_electron_masses": 0.468, "unscreened_plasma_energy_eV": 2.0}, "undoped_in_a_uniform_background": {"gap_change_eV": 0.017, "fermi_level_above_the_conduction_edge_eV": 1.312, "absorption_edge's_rise_eV": 1.337, "optical_mass_in_electron_masses": 0.463, "unscreened_plasma_energy_eV": 2.02}, "undoped_with_rigid_bands": {"fermi_level_above_the_conduction_edge_eV": 1.309, "absorption_edge's_rise_eV": 1.317, "optical_mass_in_electron_masses": 0.464, "optical_mass_by_axis": {"across c": 0.443, "along c": 0.511}, "unscreened_plasma_energy_eV": 2.01, "states_at_the_fermi_level_per_eV_cm3": 2.1e+21}}, "band_at_the_fermi_surface": {"slope_over_the_undoped_band's": 0.99, "with_only_the_seven_nearest_put_down_to_the_array": 0.99, "with_the_array's_own_slowing": 0.99, "weight_kept_percent": 98, "on_the_dopant_percent": 0.9, "mostly_in_its_shell": "s", "on_the_replaced_atom_when_undoped_percent": 1.9}, "scattering_potential_for_electrons_eV_ang3": 18.0}, "agreement": "The methods agree on the number of free carriers. At the undoped lattice the gap narrows in HSE06 and TASK, and changes by no more than 0.01 eV in r²SCAN, and widens in LAK. Against the rigid bands', the optical mass changes by no more than 8% in HSE06, r²SCAN, TASK and LAK."}, "run_times": ["PBEsol relaxation of a doped cell in VASP, 6 runs (63 atoms): 286 to 1,143 s each on 8 vCPUs (AMD EPYC).", "r²SCAN relaxation of a doped cell in VASP, 5 runs (63 atoms): 666 to 4,225 s each on 32 vCPUs (AMD EPYC, Intel Xeon).", "r²SCAN bands of the doped cell in VASP (63 atoms): 2,783 s on 32 vCPUs (Intel Xeon).", "r²SCAN stress of the doped cell in VASP (63 atoms): 2,903 s on 32 vCPUs (AMD EPYC).", "r²SCAN stress of the undoped cell in VASP (63 atoms): 3,792 s on 32 vCPUs (AMD EPYC).", "r²SCAN bands of the undoped cell in VASP (63 atoms): 2,263 s on 32 vCPUs (AMD EPYC).", "r²SCAN bands of the undoped cell with carriers in a uniform background in VASP (63 atoms): 2,370 s on 32 vCPUs (AMD EPYC).", "TASK bands of the doped cell in VASP (63 atoms): 4,584 s on 32 vCPUs (Intel Xeon).", "TASK bands of the undoped cell in VASP (63 atoms): 4,301 s on 32 vCPUs (AMD EPYC).", "TASK bands of the undoped cell with carriers in a uniform background in VASP (63 atoms): 6,111 s on 32 vCPUs (AMD EPYC).", "LAK bands of the doped cell in VASP (63 atoms): 2,895 s on 32 vCPUs (AMD EPYC).", "LAK bands of the undoped cell in VASP (63 atoms): 1,437 s on 32 vCPUs (Intel Xeon).", "LAK bands of the undoped cell with carriers in a uniform background in VASP (63 atoms): 2,678 s on 32 vCPUs (AMD EPYC).", "HSE06 bands of the doped cell in VASP (63 atoms): 8,104 s on 32 vCPUs (AMD EPYC).", "HSE06 bands of the undoped cell in VASP (63 atoms): 5,249 s on 32 vCPUs (AMD EPYC).", "HSE06 bands of the undoped cell with carriers in a uniform background in VASP (63 atoms): 11,354 s on 32 vCPUs (Intel Xeon)."]}